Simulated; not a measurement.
{"property": "how strain changes a hop's barrier", "host": "zinc-blende ZnSe", "formula": "ZnSe", "defect": "an interstitial K", "symbol": "K_i", "method": "Plane-wave PAW DFT, in a supercell of 256 sites with one k-point away from Γ, Gaussian smearing of 0.01 eV and no symmetry, at 0 K and without vibrations, dispersion or spin–orbit coupling. The starts are the lowest form and the highest saddle of the lowest path for long-range travel that a search with elastic bands had found in r²SCAN, without strain and with an older build. r²SCAN relaxed the atoms to 0.005 eV/Å without strain, and to 0.01 at each strain of the series. The saddle, to twice those forces, came from a minimum-mode search that tested its curvature and order once but not its ends, and was mostly followed by relaxations across that mode and our own Newton steps along it. HSE06, PBEsol and DD-r²SCAN each moved the atoms again, without strain. Each method has its own lattice and elastic constants, and its cutoff's middle is 450 eV in r²SCAN, 390 eV in HSE06, 390 eV in PBEsol and 450 eV in DD-r²SCAN. DD-r²SCAN is a dielectric-dependent global hybrid on r²SCAN, whose 15.6% of exact exchange is the inverse of r²SCAN's optical permittivity. Each relaxed cell was searched for lower electronic states. A strained one starts from the unstrained structure and magnetic order, so another form may come lower under strain. Dipoles come from the stress less the perfect supercell's, averaged over the defect's own symmetry. Charged formation energies have Kumagai and Oba's correction, with r²SCAN's static permittivity and its slope in the strain. Their dipoles take the band edge's own slope, in place of the program's estimated offset. A barrier is a plain difference of energies.", "known_error": "This kind missed its check against measurements. The main methods missed five measured migration volumes, all small, by 93% of their mean size on average. Only one was in a host with a gap, germanium, where r²SCAN has the right sign but over twice the size. No saddle's anisotropy was checked. A migration volume can depend on the supercell's size, mostly in oxides and Ge. In r²SCAN a larger supercell changed 13 of 77 migration volumes by over 10% and 0.5 Å³, with a median of 19% among those. Ten of them were among the 32 in oxides, and two among the five in Ge.", "definitions": "Strain and stress are positive in tension. The conventional cell's a lies along x and its b in the plane of x and y, and tensors are listed as xx, yy, zz, yz, xz and xy. The elastic dipole is minus the formation energy's slope in the strain, with the atoms' chemical potentials fixed. The relaxation volume is that energy's slope in the pressure, where 1 Å³ is 6.24 meV/GPa. It's the crystal's change of volume at a fixed number of sites. An atom's listed neighbours are only its nearest, and may leave out bonds that are over about a tenth longer. A charged defect's values depend on where its electrons go, and have the Fermi level tied to the valence band's top unless they name the conduction band. Where a strain splits either edge, dipoles and slopes take its mean. The barrier is the saddle's energy over the lowest form's, which needn't lie beside it, and leaves out the defect's formation. The migration dipole is the saddle's less the mean over the lowest form's orientations, and a positive migration volume means that pressure raises the barrier. Under biaxial strain the crystal is a film on the named plane with a free face, and under uniaxial stress a bar along the named direction with free sides, both by linear elasticity. Slopes are for the printed orientation under each equivalent plane or direction. The series takes at each sign the one that lowers the energy most, as if the defect could turn, and does so for the form and the saddle separately, so it gives the easiest copy of this hop, which needn't be enough for long-range travel. The barrier's slopes hold only while a strain splits the lowest form's orientations by less than kT.", "notes": ["This charge needn't be the stable one at a given Fermi level.", "HSE06 has no value for the saddle, since its run didn't finish.", "PBEsol has no value for the saddle, since its run didn't finish.", "At a biaxial strain of +1% in r²SCAN, the saddle may have changed its form, as an atom moved 0.34 Å.", "At a biaxial strain of +2% in r²SCAN, the saddle may have changed its form, as an atom moved 0.48 Å.", "At a uniaxial strain of +1% in r²SCAN, the saddle may have changed its form, as an atom moved 0.31 Å."], "host_crystal": {"space_group": "F-43m", "a_b_c_Å": {"r²SCAN": [5.667, 5.667, 5.667], "HSE06": [5.701, 5.701, 5.701], "PBEsol": [5.634, 5.634, 5.634], "DD-r²SCAN": [5.664, 5.664, 5.664]}, "volume_per_atom_Å3": {"r²SCAN": 22.74, "HSE06": 23.16, "PBEsol": 22.35, "DD-r²SCAN": 22.71}, "bulk_modulus_GPa": {"r²SCAN": 65, "HSE06": 62, "PBEsol": 65, "DD-r²SCAN": 67}, "elastic_constants_in_r²SCAN_GPa": {"C11": 90, "C12": 53, "C44": 41}, "band_gap_eV": {"r²SCAN": 1.88, "HSE06": 2.34, "PBEsol": 1.24, "DD-r²SCAN": 2.82}, "gap_under_pressure_meV_per_GPa": {"r²SCAN": 65.6, "HSE06": 72.1, "PBEsol": 60.9, "DD-r²SCAN": 69.9}}, "lowest_form": {"charge": 1, "net_spin_μB": 0, "structure_in_r²SCAN": {"point_group_within_0.04_Å": "-43m", "in_words": "One K lies between the sites, with 4 Zn at 2.77 Å and 6 Se at 2.92 Å. The host's other largest moves are Zn by 0.31 Å, Zn by 0.31 Å, Zn by 0.31 Å and Zn by 0.31 Å.", "nearest_atoms_Å": ["K 0.00 0.00 0.00", "Zn -1.60 -1.60 1.60", "Zn 1.60 1.60 1.60", "Zn 1.60 -1.60 -1.60", "Zn -1.60 1.60 -1.60", "Se 0.00 0.00 2.92", "Se 0.00 0.00 -2.92", "Se 0.00 -2.92 0.00", "Se 2.92 0.00 0.00", "Se -2.92 0.00 0.00", "Se 0.00 2.92 0.00"]}, "Bader_charges_and_volumes_in_r²SCAN": "K +0.67 e and 14.5 Å³; the perfect host's Se -0.84 e and 30.9 Å³; the perfect host's Zn +0.84 e and 14.6 Å³", "elastic_dipole_eV": {"r²SCAN": [13.2, 13.2, 13.2, 0.0, 0.0, 0.0], "HSE06": [12.4, 12.4, 12.4, 0.0, 0.0, 0.0], "PBEsol": [12.6, 12.6, 12.6, 0.0, 0.0, 0.0], "DD-r²SCAN": [13.1, 13.1, 13.1, 0.0, 0.0, 0.0]}, "relaxation_volume_Å3": {"r²SCAN": 32.3, "HSE06": 31.9, "PBEsol": 31.1, "DD-r²SCAN": 31.5}, "relaxation_volume_with_the_Fermi_level_at_the_conduction_band_Å3": {"r²SCAN": 42.8, "HSE06": 43.5, "PBEsol": 40.8, "DD-r²SCAN": 42.7}}, "saddle": {"charge": 1, "net_spin_μB": 0, "structure_in_r²SCAN": {"point_group_within_0.04_Å": "m", "in_words": "One K lies between the sites, with 1 Se at 2.77 Å, 1 Zn at 2.79 Å, 1 Se at 2.96 Å, 2 Se at 3.24 Å and 2 Zn at 3.35 Å. One Se lies between the sites, with 3 Zn at 2.40 to 2.43 Å and 1 K at 2.77 Å. One Zn lies between the sites, with 3 Se at 2.48 to 2.49 Å and 1 K at 2.79 Å. A site of Se, which in the perfect crystal has 4 neighbours at a mean 2.45 Å, is empty, with 3 Zn at 2.64 to 2.65 Å from its middle. A site of Zn, which in the perfect crystal has 4 neighbours at a mean 2.45 Å, is empty, with 2 Se at 2.49 Å and 1 Se at 2.74 Å from its middle. The host's other largest moves are Se by 0.38 Å and Zn by 0.37 Å.", "nearest_atoms_Å": ["Se -1.40 -1.59 1.59", "Zn 1.66 1.63 -1.63", "K -0.27 0.20 -0.20", "Zn 0.69 -2.42 2.42", "Zn -2.29 -2.46 -0.49", "Zn -2.29 0.49 2.46", "Se 2.19 2.09 0.75", "Se 2.19 -0.75 -2.09", "Se -0.66 2.27 -2.27", "Zn 0.78 3.68 -3.68"]}, "Bader_charges_and_volumes_in_r²SCAN": "K +0.77 e and 19.3 Å³; Se -0.92 e and 29.2 Å³; Zn +0.82 e and 13.6 Å³", "elastic_dipole_eV": {"r²SCAN": [11.3, 13.1, 13.1, -6.3, -4.2, 4.2], "DD-r²SCAN": [11.3, 13.1, 13.1, -6.4, -4.2, 4.2]}, "relaxation_volume_Å3": {"r²SCAN": 30.6, "DD-r²SCAN": 30.0}, "relaxation_volume_with_the_Fermi_level_at_the_conduction_band_Å3": {"r²SCAN": 41.1, "DD-r²SCAN": 41.2}}, "hop": {"largest_moves_between_its_ends": "K by (0.0, 2.8, 2.8) Å", "barrier_eV": {"r²SCAN": 0.59, "DD-r²SCAN": 0.62}, "migration_dipole_eV": {"r²SCAN": [-1.9, -0.1, -0.1, -6.3, -4.2, 4.2], "DD-r²SCAN": [-1.8, 0.0, 0.0, -6.4, -4.2, 4.2]}, "migration_volume_Å3": {"r²SCAN": -1.7, "DD-r²SCAN": -1.5}, "slopes_of_the_barrier": {"meV_per_%_of_biaxial_strain": {"(0 0 1), (0 1 0)": {"r²SCAN": 19, "DD-r²SCAN": 18}, "(1 0 0)": {"r²SCAN": -20, "DD-r²SCAN": -21}}, "meV_per_%_of_strain_under_uniaxial_stress": {"[1 1 0], [1 0 -1]": {"r²SCAN": -32, "DD-r²SCAN": -33}, "[1 -1 0], [1 0 1]": {"r²SCAN": 51, "DD-r²SCAN": 51}, "[0 1 1]": {"r²SCAN": 52, "DD-r²SCAN": 53}, "[0 1 -1]": {"r²SCAN": -73, "DD-r²SCAN": -74}}}, "classical_rates_with_an_assumed_prefactor_of_1e13_per_s": {"at_400_°C": {"log10_of_hops_per_s": {"r²SCAN": 8.6, "DD-r²SCAN": 8.3}, "factor_at_1_GPa_of_pressure": {"r²SCAN": 1.2, "DD-r²SCAN": 1.2}, "range_of_the_methods_in_decades": 0.3}}}, "agreement_of_the_methods": "Each of the defect's volumes and slopes has 2 to 4 methods. Of the 11 that aren't close to zero, they agree on every sign, and their range is a median 2% of the largest size.", "series_in_r²SCAN": {"hydrostatic_pressure": {"volume_change_%": [-1.5, 0.0, 1.5], "pressure_GPa": [1.01, 0.0, -0.94], "lowest_form": {"mean_distance_from_K_to_its_4_nearest_Zn_Å": [2.753, 2.768, 2.783]}, "saddle": {"mean_distance_from_K_to_its_2_nearest_Se_Å": [2.854, 2.863, 2.872]}, "barrier_eV": [0.574, 0.586, 0.595]}, "biaxial_strain_on_(0 0 1)_unless_another_is_named": {"strain_%": [-2.0, -1.0, 0.0, 1.0, 2.0], "stress_GPa": [-1.73, -0.84, 0.0, 0.78, 1.52], "volume_change_per_unit_strain": 0.83, "lowest_form": {"mean_distance_from_K_to_its_4_nearest_Zn_Å": [2.752, 2.76, 2.768, 2.776, 2.784]}, "saddle": {"plane": ["(0 0 1)", "(0 0 1)", null, "(1 0 0)", "(1 0 0)"], "mean_distance_from_K_to_its_2_nearest_Se_Å": [2.832, 2.843, 2.863, 2.835, 2.827]}, "barrier_eV": [0.506, 0.556, 0.586, 0.547, 0.483]}, "uniaxial_stress_along_[1 1 0]_unless_another_is_named": {"strain_%": [-1.0, 0.0, 1.0], "stress_GPa": [-0.83, 0.0, 0.8], "volume_change_per_unit_strain": 0.42, "lowest_form": {"mean_distance_from_K_to_its_4_nearest_Zn_Å": [2.764, 2.768, 2.772]}, "saddle": {"direction": ["[0 1 1]", null, "[0 1 -1]"], "mean_distance_from_K_to_its_2_nearest_Se_Å": [2.868, 2.863, 2.84]}, "barrier_eV": [0.531, 0.586, 0.504]}}, "run_times": ["r²SCAN relaxation and search for lower states of the perfect supercell, in the DFT code (256 atoms): 343 s on 32 vCPUs (Intel Xeon).", "r²SCAN relaxation and search for lower states, in the DFT code (257 atoms): 551 s on 32 vCPUs (AMD EPYC 9755).", "r²SCAN relaxations and searches for lower states under strain of the perfect supercell, in the DFT code, 6 runs (256 atoms): 743 to 1,732 s each on 32 vCPUs (AMD EPYC 9755, Intel Xeon 6975P-C).", "r²SCAN relaxations and searches for lower states under strain, in the DFT code (257 atoms): 3,997 s on 32 vCPUs (AMD EPYC 9755).", "r²SCAN saddle search and search for lower states, in the DFT code (257 atoms): 2,907 s on 32 vCPUs (Intel Xeon 6975P-C).", "r²SCAN saddle searches and searches for lower states under strain, in the DFT code (257 atoms): 7,453 s on 32 vCPUs (AMD EPYC 9755).", "HSE06 relaxation and search for lower states of the perfect supercell, in the DFT code (256 atoms): 89 s on one H100.", "HSE06 relaxation and search for lower states, in the DFT code (257 atoms): 93 s on one H100.", "HSE06 saddle search and search for lower states, in the DFT code, 2 runs (257 atoms): 170 to 183 s each on one H100.", "PBEsol relaxation and search for lower states of the perfect supercell, in the DFT code (256 atoms): 365 s on 32 vCPUs (AMD EPYC 9755).", "PBEsol relaxation and search for lower states, in the DFT code (257 atoms): 311 s on 32 vCPUs (AMD EPYC 9755).", "PBEsol saddle search and search for lower states, in the DFT code, 2 runs (257 atoms): 986 to 1,320 s each on 32 vCPUs (AMD EPYC 9755).", "DD-r²SCAN relaxation and search for lower states of the perfect supercell, in the DFT code (256 atoms): 132 s on one H100.", "DD-r²SCAN relaxation and search for lower states, in the DFT code (257 atoms): 129 s on one H100.", "DD-r²SCAN saddle search and search for lower states, in the DFT code (257 atoms): 132 s on one H100."]}